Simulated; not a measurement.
{"material": "amorphous Ta₉₅La₅ oxide", "family": "optical oxide films and glasses", "design": {"base": "Ta", "second": "La", "second_percent": 5, "third": null, "third_percent": 0, "fourth": null, "fourth_percent": 0}, "nominal_atomic_percent": {"La": 1.45, "O": 71.01, "Ta": 27.54}, "method": "One cell of this glass, which learned potentials quenched from the melt and DFT then relaxed. One cell's values scatter about the glass's. Springs kept the hot anions from pairing. So fast a quench leaves more disorder than a real glass has, and the composition may really crystallise or unmix. VASP then calculated the cells in r²SCAN+rVV10 at one k-point, without spin. A cell counts as relaxed if no force is over 0.15 eV/Å. A learned potential proposes how the ions follow a strain or a field, and directions in which it slides are pinned. That can leave one cell's modulus a fifth too high. The moduli are Voigt's averages, an upper bound. Neighbours are counted within 1.32 times the cation's usual distance to its three nearest anions, and their means are over the cations. The mean bond length averages each kind of bond's median. The formation energy is from the elements' crystals and molecules, whose runs had their own cutoff and k-meshes, with no correction. The electrons' responses are plain r²SCAN's. The spectrum is of independent electrons on a finer mesh, with the empty bands raised by HSE06's shift. Tauc's line is fitted where α is 30,000 to 200,000 per cm, and no gap is given where it ends well below the cells' lowest transitions. The index is at 633 nm, from ε∞ in a finite field, with that spectrum's dispersion.", "check_against_measurements": {"summary": "Against measurements on dense films and bulk glasses of oxides and oxynitrides, this method's mean error, and its root-mean-square error in a change, were: density 1% low and 5% (45 cases); Young's modulus 18% low and 21% (29 cases); index 1% high and 3% (34 cases); dielectric constant κ 3% low and 37% (76 cases); Tauc gap 13% low and 23% (31 cases, and 1 with no value). Over amorphous materials of all sorts, they were 1% high and 2% for 50 bond lengths, and 1% high and 13% for 53 coordination numbers. No formation energy or thermal conductivity was compared.", "properties": {"density": {"bar": "met", "least_change_taken_as_resolved": "12%"}, "Young's modulus": {"bar": "missed, with an error in a change of 21% (23% among films), against a bar of 11% and 64% for predicting no change", "least_change_taken_as_resolved": "26%"}, "refractive index": {"bar": "missed, with an error in a change of 4.1% among films, against a bar of 3.5% and 19% for predicting no change", "least_change_taken_as_resolved": "7%"}, "dielectric constant κ": {"bar": "missed, with an error in a change of 37% (45% among films), against a bar of 15% and 90% for predicting no change", "least_change_taken_as_resolved": "57%"}, "Tauc gap": {"bar": "missed, with an error in a change of 23%, against a bar of 9% and 39% for predicting no change", "least_change_taken_as_resolved": "26%"}, "mean bond length": {"bar": "missed, with an error in a change of 2.7% among films, against a bar of 2% and 22% for predicting no change", "least_change_taken_as_resolved": "4%"}, "mean coordination number": {"bar": "missed, with an error in a change of 13% (15% among films), against a bar of 10% and 69% for predicting no change", "least_change_taken_as_resolved": "17%"}}}, "atoms_in_the_cell": {"La": 2, "O": 73, "Ta": 28}, "density_g_per_cm3": 7.763, "youngs_modulus_gpa": 96.046, "mean_coordination": 5.8, "mean_bond_length_angstrom": 2.006, "formation_energy_ev_per_atom": -3.069, "static_dielectric_constant": 20.016, "refractive_index": 2.143, "tauc_gap_ev": 4.483, "bulk_modulus_gpa": 74.57, "shear_modulus_gpa": 37.362, "electronic_dielectric_constant": 4.403, "hse06_gap_between_levels_at_gamma_ev": 4.422, "failures": [], "structure_from_the_learned_potential": {"cubic_cell_side_angstrom": 11.193, "positions_angstrom": {"La": [[4.504, 10.274, 0.254], [6.298, 10.859, 4.81]], "O": [[7.745, 1.427, 4.974], [7.954, 4.471, 2.564], [3.967, 7.133, 3.582], [0.401, 6.766, 10.086], [4.444, 6.4, 10.753], [3.85, 9.406, 7.761], [10.434, 9.35, 5.249], [10.123, 3.285, 0.966], [8.705, 8.016, 7.796], [6.621, 6.914, 2.504], [10.523, 5.519, 3.802], [3.417, 0.896, 7.773], [8.258, 10.357, 2.997], [1.156, 8.83, 8.005], [0.68, 0.461, 3.067], [5.771, 9.181, 2.974], [4.545, 8.877, 5.373], [8.612, 1.559, 7.578], [5.804, 3.497, 6.779], [0.566, 0.059, 8.684], [7.68, 3.484, 9.275], [8.867, 10.798, 9.404], [3.465, 8.507, 1.3], [1.962, 5.828, 2.528], [6.673, 7.936, 0.093], [6.327, 1.162, 9.589], [4.389, 1.262, 4.936], [4.736, 3.819, 9.64], [0.823, 0.393, 0.301], [0.982, 4.517, 5.387], [3.009, 2.965, 2.836], [10.634, 5.62, 1.157], [3.113, 3.173, 6.861], [6.289, 0.913, 2.679], [5.644, 3.081, 3.676], [2.887, 10.476, 9.937], [1.892, 5.084, 8.287], [7.996, 10.264, 6.676], [4.918, 2.273, 0.714], [7.138, 10.398, 0.748], [3.424, 4.774, 4.724], [10.14, 1.795, 9.801], [10.65, 9.234, 10.665], [1.195, 2.827, 0.587], [0.763, 7.959, 1.527], [6.748, 4.789, 0.05], [8.209, 5.03, 6.719], [0.414, 3.191, 3.042], [8.967, 7.088, 10.347], [10.594, 0.774, 5.348], [10.196, 3.449, 6.99], [4.31, 5.567, 7.501], [10.589, 4.341, 9.576], [4.937, 5.095, 1.989], [6.629, 9.433, 8.968], [9.098, 8.077, 1.653], [6.673, 6.228, 8.711], [1.725, 9.107, 3.788], [2.463, 6.954, 6.303], [5.974, 0.643, 7.058], [9.69, 0.43, 0.823], [2.221, 4.916, 10.81], [1.777, 10.768, 6.06], [9.367, 3.621, 4.701], [5.83, 7.24, 6.512], [3.045, 7.205, 8.853], [3.727, 0.202, 2.127], [9.38, 1.923, 2.796], [7.501, 2.168, 0.633], [7.403, 8.556, 4.758], [6.201, 5.68, 4.893], [11.049, 6.245, 7.111], [9.199, 6.849, 5.391]], "Ta": [[10.675, 11.085, 10.206], [4.577, 1.891, 6.64], [5.575, 7.676, 4.332], [2.321, 10.593, 8.19], [9.817, 4.092, 2.747], [0.045, 1.546, 1.609], [10.1, 5.238, 5.75], [7.356, 11.11, 8.361], [3.526, 5.274, 9.526], [4.51, 1.8, 2.478], [2.573, 4.867, 6.439], [9.267, 1.949, 5.76], [6.24, 4.704, 3.265], [9.409, 3.057, 8.732], [4.012, 7.735, 7.058], [10.48, 7.6, 0.423], [6.402, 5.28, 6.952], [1.948, 4.314, 3.554], [2.372, 7.821, 2.566], [8.855, 8.625, 5.964], [7.432, 8.978, 1.94], [6.277, 2.833, 10.51], [0.668, 10.525, 4.665], [8.068, 0.839, 1.879], [5.891, 6.231, 0.704], [0.363, 4.419, 11.16], [7.605, 7.733, 9.309], [1.084, 7.043, 8.367]]}}, "structure_relaxed_by_dft": {"cubic_cell_side_angstrom": 11.168, "positions_angstrom": {"La": [[4.519, 10.254, 0.231], [6.281, 10.831, 4.803]], "O": [[7.721, 1.443, 4.947], [7.923, 4.449, 2.564], [3.964, 7.121, 3.615], [0.41, 6.726, 10.084], [4.449, 6.394, 10.682], [3.84, 9.404, 7.768], [10.456, 9.293, 5.255], [10.096, 3.286, 0.943], [8.698, 8.003, 7.787], [6.598, 6.885, 2.53], [10.518, 5.523, 3.794], [3.402, 0.916, 7.768], [8.258, 10.339, 3.018], [1.148, 8.832, 8.012], [0.705, 0.462, 3.059], [5.761, 9.157, 2.983], [4.539, 8.876, 5.39], [8.567, 1.562, 7.554], [5.785, 3.476, 6.769], [0.538, 0.089, 8.638], [7.641, 3.496, 9.248], [8.83, 10.763, 9.383], [3.534, 8.442, 1.281], [1.974, 5.827, 2.485], [6.666, 7.934, 0.126], [6.306, 1.146, 9.566], [4.36, 1.257, 4.889], [4.721, 3.785, 9.594], [0.822, 0.382, 0.286], [0.973, 4.505, 5.363], [2.982, 2.951, 2.831], [10.59, 5.611, 1.162], [3.094, 3.172, 6.823], [6.273, 0.916, 2.676], [5.609, 3.085, 3.67], [2.862, 10.475, 9.931], [1.885, 5.083, 8.259], [7.977, 10.233, 6.645], [4.911, 2.279, 0.73], [7.153, 10.381, 0.772], [3.409, 4.795, 4.69], [10.076, 1.795, 9.784], [10.622, 9.209, 10.629], [1.198, 2.811, 0.587], [0.798, 7.958, 1.494], [6.716, 4.766, 0.071], [8.215, 4.987, 6.738], [0.394, 3.187, 3.034], [8.946, 7.068, 10.344], [10.572, 0.747, 5.334], [10.196, 3.425, 6.958], [4.305, 5.56, 7.464], [10.572, 4.34, 9.534], [4.886, 5.11, 1.982], [6.586, 9.404, 8.947], [9.098, 8.047, 1.686], [6.65, 6.218, 8.702], [1.739, 9.08, 3.773], [2.441, 6.96, 6.301], [5.945, 0.634, 7.031], [9.673, 0.428, 0.823], [2.231, 4.878, 10.793], [1.805, 10.748, 6.047], [9.349, 3.622, 4.678], [5.844, 7.237, 6.514], [3.035, 7.187, 8.836], [3.723, 0.172, 2.117], [9.376, 1.927, 2.784], [7.486, 2.155, 0.629], [7.402, 8.532, 4.727], [6.195, 5.654, 4.912], [11.022, 6.235, 7.095], [9.14, 6.814, 5.38]], "Ta": [[10.641, 11.069, 10.181], [4.552, 1.891, 6.607], [5.582, 7.656, 4.354], [2.296, 10.59, 8.181], [9.792, 4.1, 2.722], [0.047, 1.544, 1.611], [10.082, 5.217, 5.737], [7.33, 11.087, 8.332], [3.51, 5.244, 9.495], [4.485, 1.78, 2.5], [2.567, 4.876, 6.408], [9.255, 1.943, 5.733], [6.208, 4.71, 3.259], [9.374, 3.064, 8.7], [4.009, 7.742, 7.045], [10.465, 7.585, 0.427], [6.395, 5.26, 6.949], [1.931, 4.315, 3.526], [2.399, 7.8, 2.545], [8.854, 8.601, 5.953], [7.43, 8.941, 1.968], [6.255, 2.826, 10.494], [0.689, 10.496, 4.655], [8.051, 0.829, 1.881], [5.854, 6.221, 0.704], [0.355, 4.408, 11.132], [7.587, 7.724, 9.299], [1.079, 7.036, 8.354]]}}, "run_times": ["melt and quench on the learned potential PET-MAD-S 1.6 (with VASP's single points, to correct its pressure), 6 runs (97 to 103 atoms): 5,999 to 7,327 s each on 4 vCPUs (AMD EPYC).", "r²SCAN+rVV10 relaxation in VASP, 6 runs (97 to 103 atoms): 592 to 3,291 s each on 16 vCPUs (AMD EPYC, Intel Xeon).", "r²SCAN response to a field in VASP, 4 runs (97 to 103 atoms): 1,518 to 2,676 s each on 16 vCPUs (AMD EPYC, Intel Xeon).", "r²SCAN+rVV10 force constants in VASP, 4 runs (97 to 103 atoms): 674 to 963 s each on 16 vCPUs (AMD EPYC).", "r²SCAN+rVV10 elastic constants in VASP, 6 runs (97 to 103 atoms): 985 to 1,684 s each on 16 vCPUs (AMD EPYC, Intel Xeon).", "HSE06 levels in VASP, 4 runs (97 to 103 atoms): 292 to 484 s each on 16 vCPUs (AMD EPYC).", "r²SCAN optical spectrum in VASP, 4 runs (97 to 103 atoms): 681 to 1,147 s each on 16 vCPUs (AMD EPYC)."]}